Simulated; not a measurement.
{"formula": "Pa3UO8", "space_group": "R-3m", "property": "relaxed structure and formation energy", "method": {"name": "r²SCAN", "program": "dft", "known_error": "On compounds of Pa to Cm in our tests, with or without rVV10, it missed over 50 measured formation enthalpies by 0.07 to 0.08 eV per atom and 147 volumes by 2.2% on average. Its competing phases and elements may have used any of our builds. Put on one zero, their energies agreed within 0.13 meV per atom in nine of ten, but about one magnetic run in fifty ended in another state."}, "notes": ["One compound that might be among its lowest competing phases, Pa₂U₃O₁₀ (structure by analogy, space group C2/m, with 15 atoms in its primitive cell), went uncalculated, so the energy above the hull may be too low.", "A learned potential took the relaxation's first steps, and DFT finished it. No distortion of lower symmetry was looked for, except any that an order of spins or orbitals brings, so the crystal may be unstable against one.", "The values with spin–orbit coupling rest on a further run, with no atom moved and the spins started along c. All the others leave it out. With Pa to Cm we haven't tested the coupling's effect on the formation energy against measurement, and it can differ much between functionals and between programs.", "The hull is built from a list of measured and predicted phases of these elements, in the same method. Most of those were relaxed by a learned potential and then loosely by DFT, which in a few left the potential's cell as it was.", "In our tests the cohesive energies of Th to Cm missed by up to 1 eV per atom.", "The states at the Fermi level are averaged over about 0.1 eV.", "A label such as Pa1 counts that element's sites, in the structure's order.", "The formation energy is relative to tetragonal Pa, α-U and O₂ molecules.", "Our list of phases has no other structure of this formula, so none was compared.", "Few compounds of Pa have been made, so a missing competing phase is likelier than usual.", "A partly filled 5f shell has several states in r²SCAN, and a calculation can end in one that is up to 0.1 eV per atom above the lowest, with another gap and another ranking of the magnetic orders.", "The moments on protactinium and uranium are the spins alone, without the orbital moment, which opposes the spin and is usually as large or larger. The real moments on protactinium and uranium, and their order, may be quite different, or they may vanish.", "Protactinium and uranium have no stable isotopes, so this crystal is radioactive.", "r²SCAN can give a metal moments that are too large, or that the real one lacks, and can choose the wrong order."], "caution": "Some of these results are doubtful; see the notes after them.", "values": {"formation_energy_eV_per_atom": -3.813, "energy_above_hull_meV_per_atom": 3, "cohesive_energy_eV_per_atom": 7.76, "band_gap_eV": 0.0, "states_at_fermi_level_per_eV_per_atom": 0.46, "unenhanced_sommerfeld_coefficient_mJ_per_K2_per_mol_of_atoms": 1.09, "density_g_per_cm3": 10.74, "volume_Å3_per_atom": 13.64, "magnetic_order": "ferromagnetic", "kind_of_order_is_decided_in_this_method": false, "net_moment_μB_per_formula_unit": 5.0, "formation_energy_with_spin_orbit_eV_per_atom": -3.826, "band_gap_with_spin_orbit_eV": 0.0, "states_at_fermi_level_with_spin_orbit_per_eV_per_atom": 0.69, "dimensions_of_bonding": 3, "is_polar": false, "nearest_neighbours_Å": {"Pa–O": 2.27, "U–O": 2.4}, "neighbours": {"Pa1 and Pa2": "8 O at 2.27 to 2.38 Å [PaO₈ cube]", "U": "8 O (6 at 2.40 and 2 at 2.46 Å) [UO₈ cube]", "O1 and O3": "4 Pa at 2.36 to 2.38 Å", "O2": "1 Pa at 2.27 Å and 3 U at 2.40 Å", "O4": "3 Pa at 2.33 Å and 1 U at 2.46 Å"}, "shortest_distances_of_other_pairs_Å": {"Pa–U": 3.85, "Pa–Pa": 3.87, "U–U": 3.87}, "lowest_mixture_of_other_formulas": [{"formula": "Pa5UO12", "space_group": "C2/m", "share_of_atoms": 0.75, "formation_energy_eV_per_atom": -3.824, "structure_is_by_analogy": true}, {"formula": "PaUO4", "space_group": "I4_1/amd", "share_of_atoms": 0.25, "formation_energy_eV_per_atom": -3.792, "structure_is_by_analogy": true}], "energy_above_that_mixture_meV_per_atom": 3}, "structure": {"cell": {"a": 3.873, "c": 37.808}, "sites": [["Pa", "3a", 0, 0, 0], ["Pa", "6c", 0, 0, 0.2496], ["U", "3b", 0, 0, 0.5], ["O", "6c", 0, 0, 0.0623], ["O", "6c", 0, 0, 0.1897], ["O", "6c", 0, 0, 0.3123], ["O", "6c", 0, 0, 0.4348]], "relaxed_in": "r²SCAN", "before_relaxation": {"source": "a guess, made by putting other elements into another crystal's structure, and relaxing or resizing it with learned potentials", "space_group": "R-3m", "cell": {"a": 3.86, "c": 37.728}, "sites": [["Pa", "3a", 0, 0, 0], ["Pa", "6c", 0, 0, 0.25], ["U", "3b", 0, 0, 0.5], ["O", "6c", 0, 0, 0.0622], ["O", "6c", 0, 0, 0.1896], ["O", "6c", 0, 0, 0.3127], ["O", "6c", 0, 0, 0.4355]]}}, "notes_on_the_results": {"notes": ["Through its 8 O, Pa1 shares edges with 12 Pa. Through its 8 O, Pa2 shares edges with 9 Pa and 3 U. Through its 8 O, U shares edges with 6 Pa and 6 U.", "The relaxed crystal is itself among the listed phases, one built by analogy with a form of Ce₃UO₈.", "The magnetic order is undecided, since the lowest states are too close to rank with confidence.", "r²SCAN puts the filled 5f levels of protactinium and uranium too high and the empty ones too low, which can close a gap, and then makes its magnetic order unreliable. Such salts are usually insulators, so the real crystal may well have a gap.", "Spin–orbit coupling's change in the states at the Fermi level is so large that it may come from a sharp peak in the density of states, and is then unreliable."]}, "run_times": {"relaxation_and_ground_state": ["The learned potential PET-OMat, first guess at the structure, which DFT may not use (12 atoms): 9 s on 4 vCPUs (AMD EPYC).", "r²SCAN single point, 5 runs (12 atoms): from 8 s (100 k-points, spin-polarised) to 25 s (128 k-points, spin-polarised, light settings) on 4 vCPUs, summing to 88 s.", "r²SCAN single point, 8 runs (spin-polarised): from 7 s (12 atoms, 400 k-points, light settings) to 2.4 min (24 atoms, 64 k-points, light settings) on 16 vCPUs, summing to 5.0 min.", "r²SCAN relaxation, 3 runs (spin-polarised): from 84 s (12 atoms, 675 k-points, 7 steps) to 2.4 min (12 atoms, 256 k-points, 8 steps) on 16 vCPUs, summing to 5.5 min.", "r²SCAN relaxation, 3 runs (24 atoms, spin-polarised): from 18 min (120 k-points, 7 steps) to 96 min (320 k-points, 7 steps) on 32 vCPUs (Intel Xeon), summing to 2.4 h.", "r²SCAN single point, 2 runs (12 atoms, spin-polarised, light settings): 33 s (128 k-points) and 37 s (200 k-points) on 4 vCPUs (AMD EPYC).", "r²SCAN single point, 3 runs (spin-polarised, light settings): from 21 s (24 atoms, 100 k-points) to 3.2 min (48 atoms, 128 k-points) on 16 vCPUs (AMD EPYC), summing to 6.8 min.", "r²SCAN relaxation, with its SCF unconverged, 3 runs (24 atoms, spin-polarised): from 81 s (120 k-points) to 7.3 min (320 k-points) on 16 vCPUs, summing to 11 min.", "r²SCAN single point with band energies, 3 runs (12 atoms, 675 k-points, spin-polarised): from 16 s (bands at 34 k-points) to 27 s (bands at 31 k-points) on 16 vCPUs, summing to 62 s.", "r²SCAN single point with density of states (12 atoms, 128 k-points, 1,024-point k-mesh for the density of states, spin-polarised): 17 s on 16 vCPUs (Intel Xeon).", "r²SCAN+SOC single point with density of states (12 atoms, 128 k-points, 1,024-point k-mesh for the density of states): 46 s on 16 vCPUs (AMD EPYC).", "Together these used 86 vCPU-hours."]}}